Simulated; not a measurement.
{"formula": "MnFe2AlC", "space_group": "C2/m", "property": "magnetic moments under pressure", "method": {"name": "r²SCAN, from cells of slightly less and more volume with the shape and atoms relaxed, at 0 K", "program": "dft", "known_error": "In our tests of r²SCAN on three strongly magnetic metals, the net moment's fall with pressure was within 12% of the measured one in two of them, but three times too small in YFe₂, and in 29 crystals whose d ln m/d ln V was 1 or more, another meta-GGA found no magnetic order in half, and typically differed by a factor of two in the rest."}, "notes": ["The remaining notes are on the crystal's structure and ground state.", "r²SCAN puts the magnetic metals Cr, Fe and Co too low in energy beside many of their compounds, so one that has been made can seem unstable, most of all where that element is among its competing phases.", "r²SCAN can give a metal moments that are too large, or that the real one lacks, and can choose the wrong order."], "caution": "The crystal's structure or ground state is in some doubt; see the notes after the results.", "values": {"log_moment_slope_with_log_volume": 1.15, "hydrostatic_bulk_modulus_GPa": 145}, "structure": {"cell": {"a": 5.59, "b": 5.281, "c": 3.909, "beta": 92.58}, "sites": [["Mn", "2a", 0, 0, 0], ["Fe", "4f", 0.25, 0.25, 0.5], ["Al", "2b", 0, 0.5, 0], ["C", "2c", 0, 0, 0.5]], "relaxed_in": "r²SCAN", "starting_structure": "a calculated one from the Open Quantum Materials Database"}, "ground_state": {"method": "r²SCAN", "program": "dft", "energy_above_hull_meV_per_atom": 77, "magnetic_order": "antiferromagnetic"}, "notes_on_the_results": {"notes": ["With 2% less and more volume (steps of 0.02 in ln V), and the shape and atoms relaxed, in the same magnetic order, the pressure changes by +3.02 and −2.79 GPa, which is a bulk modulus of 145 GPa. Each 1% of volume changes a by 0.36%, b by 0.27% and c by 0.37%, and the angles too.", "The integral of the spin density's size, which is 1.70 μB per atom, changes by −2.36% when squeezed and by +2.24% when stretched, so d ln m/d ln V is 1.15.", "The remaining notes are on the crystal's structure and ground state.", "The crystal's relaxation began in space group P4/mmm with 5 atoms in the primitive cell, and didn't keep that symmetry.", "Against the structure on which the magnetic orders were first compared, the lowest one's relaxation strains the crystal by up to 5.1%."]}, "run_times": {"this_property": ["r²SCAN relaxation in a fixed cell, 7 runs (10 atoms, 800 k-points, spin-polarised, 1 step): 10 to 20 s each on 16 vCPUs (AMD EPYC), summing to 1.8 min."]}}